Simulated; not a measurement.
{"formula": "BaMoO4", "space_group": "I4_1/a", "property": "the elastic constants, and the bulk, shear and Young's moduli", "method": {"name": "small strains, starting from the crystal as relaxed in MS2", "program": "VASP 6.6.1", "run_in": "MS2", "as_run": ["VASP strained the relaxed crystal, in MS2."], "in_general": "The cell is strained slightly along each independent direction, its atoms are relaxed, and the elastic constants are read from the stresses, in the ground state's own method and magnetic order. The moduli are Hill's means for a dense polycrystal at 0 K. They say how a perfect crystal gives at first, and nothing of when it yields or breaks. Our DFT code, VASP or ABINIT gives the forces and stresses, and our own scripts fit the constants to them. Outside our DFT code they also relax the atoms, and they correct VASP's stress for its cutoff."}, "notes": ["VASP strained the relaxed crystal, in MS2."], "structure": {"origin_choice": 2, "cell": {"a": 5.609, "c": 12.753}, "sites": [["Ba", "4a", 0, 0.25, 0.125], ["Mo", "4b", 0, 0.25, 0.625], ["O", "16f", 0.1211, 0.0174, 0.7026]], "relaxed_in": "MS2", "starting_structure": "a measured one from the Crystallography Open Database"}, "values": {"bulk_modulus_in_GPa": 61, "shear_modulus_in_GPa": 25, "Young's_modulus_in_GPa": 65}, "notes_on_the_results": {"notes": ["Elastic constants in GPa (atoms relaxed under strains of about 1%, x along a and y in the plane of a and b): C₁₁ = 94.7, C₁₂ = 54.3, C₁₃ = 44.2, C₃₃ = 81.8, C₄₄ = 27.0, C₆₆ = 32.5, C₁₆ = −10.4.", "A polycrystal, by Hill's mean: bulk modulus 61.4 GPa, shear modulus 24.6 GPa, Young's modulus 65.0 GPa, Poisson's ratio 0.32."]}, "run_times": {"this_calculation": ["The learned potential PET-OMat, finite-difference Hessian to precondition DFT's relaxation, 5 runs (12 atoms): 10 to 20 s each on 4 vCPUs, summing to 72 s.", "VASP, MS2 relaxation in a fixed cell for the elastic constants, 5 runs (12 atoms, 5×5×5 k-mesh): from 1.7 min (2 steps) to 8.3 min (4 steps) on 16 vCPUs, summing to 29 min.", "Together these used 7.8 vCPU-hours."]}}